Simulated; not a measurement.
{"formula": "Na15Pb4", "space_group": "I-43d", "property": "orbital make-up of the electronic states", "method": {"name": "r²SCAN, with Löwdin's projections of the states", "program": "our DFT code", "known_error": "In our tests on 61 crystals, our DFT code and VASP agreed within 0.05 eV on a centre and 1 point on a share nine times in ten, but another choice of orbitals often changes a share by 10 to 60% of itself, and typically moves a centre by 0.1 eV, or by 0.3 for an early metal's d and 0.7 for a metal's p."}, "notes": ["Our DFT code projects the states on free atoms' orbitals, made orthogonal by Löwdin's method, and our own script averages over energy, so counts and shares are approximate.", "A shell's centre is the mean energy of the middle 80% of its filled states, over all its element's atoms, and its marks are the means around their 10% and 90% points. Its count includes its share of the bonds, so a formally empty shell has one too.", "Energies are from the Fermi level, and states are counted down to −17 eV. A shell may have gaps between its marks, so its centre is a mean and needn't be a level. Weight in a distant band can pull a mark far out, and the centre too.", "Densities of states are of both spins, and are converged to about 5%, except beside narrow peaks and in dips. Those at the Fermi level are averaged over about 0.1 eV, so beside a steep edge they take in its tail.", "The rest of the states lies in shells that aren't named, such as most elements' outer s, or in no orbital, as between the atoms. Most metals' empty p shells aren't projected on, so their neighbours' counts and shares take in part of that weight.", "These states are calculated without spin–orbit coupling, which would split Pb 6p."], "caution": "The crystal's structure or ground state is in some doubt; see the notes after the results.", "values": {"filled_shells": {"Pb 6s": {"electrons_per_atom": 1.8, "centre_eV": -7.88, "lower_mark_eV": -8.0, "upper_mark_eV": -6.4}, "Pb 6p": {"electrons_per_atom": 3.9, "centre_eV": -0.88, "lower_mark_eV": -2.0, "upper_mark_eV": -0.1}}, "states_at_the_fermi_level_per_eV_per_atom": 0.45, "mean_states_per_eV_per_atom_in_ranges_from_the_fermi_level": {"−1.5 to 0 eV": 0.53, "−0.3 to 0 eV": 0.74, "0 to 0.3 eV": 0.18, "0 to 1.5 eV": 0.22}, "shares_at_the_fermi_level_percent": {"Pb 6p": 91, "the rest": 9}, "states_at_the_fermi_level_per_eV_per_atom_of_its_element": {"Pb 6s": 0.004, "Pb 6p": 1.92}}, "structure": {"cell": {"a": 13.204}, "sites": [["Na", "12a", 0.375, 0, 0.25], ["Na", "48e", 0.0392, 0.3761, 0.1517], ["Pb", "16c", 0.2083, 0.2083, 0.2083]], "relaxed_in": "r²SCAN", "starting_structure": "a measured one from the Crystallography Open Database"}, "ground_state": {"method": "r²SCAN", "program": "our DFT code", "energy_above_hull_meV_per_atom": 0, "magnetic_order": "ferromagnetic", "kind_of_order_is_decided_in_this_method": false}, "notes_on_the_results": {"notes": ["Within 1.5 eV of the Fermi level the density of states, per eV and atom and averaged over about 0.1 eV, is highest (0.73) at −0.15 eV. It stays above half of that from −1.08 to +0.08 eV. Within 1.5 eV of the Fermi level it is lowest (0.007) at +0.35 eV.", "The remaining notes are on the crystal's structure and ground state.", "The magnetic order is undecided, since the lowest states are too close to rank with confidence. DFT often gives a metal weak moments that the real one lacks, so this one's may not be real.", "The moments vanish in a run with spin–orbit coupling, so the magnetic order that is given may exist only without it."]}, "run_times": {"this_property": ["Our DFT code, r²SCAN single point with density of states, 2 runs (38 atoms, 7×7×7 k-mesh for the density of states, spin-polarised): 9.8 min (4×4×4 k-mesh) and 10 min (6×6×6 k-mesh) on 16 vCPUs (Intel Xeon)."]}}